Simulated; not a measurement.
{"formula": "Ba2BiFeS5", "space_group": "Pnma", "property": "relaxed structure and ground state", "method": {"name": "RPBE", "program": "dft", "in_general": "The crystal is relaxed with density functional theory in a plane-wave PAW code, using RPBE, a GGA functional, with spin. DFT starts from a learned potential's guess (PET-MAD or PET-OMat) where that lies near the starting structure, and from the starting structure too where the guess goes far. A few collinear magnetic orders are tried wherever a moment survives, and the relaxation keeps the starting symmetry unless such an order lowers it. All this is at 0 K, for perfectly ordered crystals, without zero-point energy, spin–orbit coupling, a Hubbard U or long-range dispersion forces.", "caveats": ["Spin–orbit coupling, which is left out, may narrow or close this gap. In our tests on 266 insulators with bismuth, pooled over methods from PBE and r²SCAN to hybrids and G₀W₀, it took 0.45 eV off the gap in the median, and up to 1.7."]}, "structure": {"cell": {"a": 12.47, "b": 9.007, "c": 9.318}, "sites": [["Ba", "8d", 0.1752, 0.0066, 0.1192], ["Bi", "4c", 0.4811, 0.25, 0.9771], ["Fe", "4c", 0.4024, 0.25, 0.3215], ["S", "4c", 0.003, 0.25, 0.9816], ["S", "4c", 0.227, 0.25, 0.3794], ["S", "4c", 0.29, 0.25, 0.8735], ["S", "8d", 0.0589, 0.5457, 0.6801]], "relaxed_in": "RPBE", "starting_structure": "a measured one from the Crystallography Open Database", "before_relaxation": {"space_group": "Pnma", "cell": {"a": 12.121, "b": 8.913, "c": 8.837}, "sites": [["Ba", "8d", 0.1774, 0.0089, 0.1166], ["Bi", "4c", 0.4827, 0.25, 0.9673], ["Fe", "4c", 0.4052, 0.25, 0.3279], ["S", "4c", 0.0054, 0.25, 0.963], ["S", "4c", 0.2249, 0.25, 0.3835], ["S", "4c", 0.2854, 0.25, 0.8737], ["S", "8d", 0.0552, 0.5457, 0.6815]]}}, "values": {"volume_Å3_per_atom": 29.07, "density_g_per_cm3": 4.44, "formation_energy_eV_per_atom": -1.154, "band_gap_eV": 0.91, "least_direct_gap_eV": 0.91, "magnetic_order": "antiferromagnetic", "net_spin_moment_μB_per_formula_unit": 0.0, "largest_atomic_spin_moment_μB": 3.35}, "measured": ["Measured at an unlisted temperature: a = 12.121 Å, b = 8.913 Å and c = 8.837 Å (Geng et al., Inorganic Chemistry, 2011; COD 4324723). The relaxed volume is 9.6% larger. In the measured cell, the relaxed fractional coordinates put every atom within 0.17 Å of its measured place."], "notes_on_the_results": {"notes": ["Relaxed Ba₂BiFeS₅: space group Pnma, 36 atoms in the primitive cell, 29.07 Å³ per atom, 4.44 g/cm³", "Neighbours: Ba has 8 S at 3.33 to 3.48 Å. Bi has 6 S (3 at 2.57 to 2.69 and 3 at 3.19 to 3.35 Å) and 1 Fe at 3.36 Å. Fe has 4 S (1 at 2.22, 1 at 2.25 and 2 at 2.31 Å) [FeS₄ tetrahedron]. S1 has 1 Fe at 2.22 Å and 4 Ba (2 at 3.33 and 2 at 3.34 Å). S2 has 1 Fe at 2.25 Å, 4 Ba (2 at 3.33 and 2 at 3.44 Å) and 1 Bi at 3.35 Å. S3 has 1 Bi at 2.57 Å and 4 Ba (2 at 3.34 and 2 at 3.48 Å). S4 has 1 Fe at 2.31 Å, 2 Bi at 2.69 and 3.19 Å and 2 Ba at 3.38 and 3.48 Å. The shortest Ba–Fe distance is 3.74 Å.", "Formation energy: −1.154 eV per atom, from bcc Ba (space group Im-3m), rhombohedral Bi (space group R-3m), ferromagnetic bcc Fe (space group Im-3m) and orthorhombic S₈ (space group Fddd).", "Magnetism: antiferromagnetic, with no net moment. Spins are opposed in all of the Fe–Fe pairs at 6.11 Å and in half at 6.38 Å. The moments within atomic spheres, whose radii are about 0.4 of each atom's shortest bond and so grow with it, are Fe ±3.35, S1 ±0.18, S2 ±0.16, S4 ±0.14 μB. With these spins parallel, the net moment is 5.00 μB per formula unit, which counts the spin outside the spheres too.", "This is the lowest state found from ten collinear starts. On the structure relaxed from parallel spins, rougher runs with fewer k-points give the states these energies in meV per Fe, by the share of Fe–Fe pairs that are opposed: this order (all at 6.11 Å and half at 6.38 Å), −12.7; half at 6.11 Å and half at 6.38 Å, −11.4; all at 6.11 Å and none at 6.38 Å, −8.8; half at 6.11 Å and all at 6.38 Å, −8.3; parallel, 0. With the full k-points, and relaxed only where that promised a gain, this state lies 12.1 meV per Fe below parallel spins. Relaxing this order promised next to no gain, so its structure is the one to which the parallel start relaxed. The list leaves out further states, from −7.2 up.", "Band gap (RPBE): 0.91 eV, direct. That is in the zone of the magnetic cell, which is twice as large as the crystal's primitive cell and folds its bands. Spin–orbit coupling, which is left out, may narrow or close this gap. In our tests on 266 insulators with bismuth, pooled over methods from PBE and r²SCAN to hybrids and G₀W₀, it took 0.45 eV off the gap in the median, and up to 1.7."]}, "run_times": {"this_calculation": ["The learned potential PET-OMat, first guess at the structure, which DFT may not use (36 atoms): 11 s on 4 vCPUs (AMD EPYC).", "RPBE single point, 3 runs (36 atoms): from 32 s (18 k-points, light settings) to 2.4 min (18 k-points, spin-polarised) on 4 vCPUs (Intel Xeon), summing to 4.2 min.", "RPBE single point, 15 runs (spin-polarised): from 18 s (36 atoms, 18 k-points, light settings) to 1.7 min (72 atoms, 24 k-points) on 16 vCPUs, summing to 9.1 min.", "RPBE relaxation (36 atoms, 24 k-points, spin-polarised, 8 steps): 41 s on 16 vCPUs (AMD EPYC).", "RPBE single point with band energies, 2 runs (72 atoms, 24 k-points, spin-polarised): 3.8 min (bands at 36 k-points) and 6.1 min (bands at 56 k-points) on 16 vCPUs (Intel Xeon).", "Together these used 5.5 vCPU-hours."]}}